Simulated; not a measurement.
{"formula": "EuCdGeSe4", "space_group": "Ama2", "property": "relaxed structure and ground state", "method": {"name": "RPBE", "program": "dft", "in_general": "The crystal is relaxed with density functional theory in a plane-wave PAW code, using RPBE, a GGA functional, with spin. DFT starts from a learned potential's guess (PET-MAD or PET-OMat) where that lies near the starting structure, and from the starting structure too where the guess goes far. A few collinear magnetic orders are tried wherever a moment survives, and the relaxation keeps the starting symmetry unless such an order lowers it. All this is at 0 K, for perfectly ordered crystals, without zero-point energy, spin–orbit coupling, a Hubbard U or long-range dispersion forces."}, "notes": ["Eu's 4f electrons are in the valence. Functionals often place such levels poorly, and we haven't tested RPBE on them."], "values": {"volume_Å3_per_atom": 29.82, "density_g_per_cm3": 5.19, "formation_energy_eV_per_atom": -0.839, "band_gap_eV": 0.18, "least_direct_gap_eV": 0.18, "magnetic_order": "antiferromagnetic", "net_spin_moment_μB_per_formula_unit": 0.0, "largest_atomic_spin_moment_μB": 6.86}, "structure": {"cell": {"a": 11.104, "b": 10.99, "c": 6.843}, "sites": [["Eu", "4a", 0, 0, 0], ["Cd", "4b", 0.25, 0.1564, 0.4378], ["Ge", "4b", 0.25, 0.2779, 0.9914], ["Se", "4b", 0.25, 0.0871, 0.8094], ["Se", "4b", 0.25, 0.433, 0.745], ["Se", "8c", 0.0769, 0.2636, 0.2063]], "relaxed_in": "RPBE", "starting_structure": "a measured one from the Crystallography Open Database", "before_relaxation": {"space_group": "Ama2", "cell": {"a": 10.752, "b": 10.627, "c": 6.674}, "sites": [["Eu", "4a", 0, 0, 0], ["Cd", "4b", 0.25, 0.1682, 0.4393], ["Ge", "4b", 0.25, 0.2798, 0.9868], ["Se", "4b", 0.25, 0.0885, 0.8016], ["Se", "4b", 0.25, 0.4365, 0.7431], ["Se", "8c", 0.0749, 0.2696, 0.2008]]}}, "measured": ["The calculation began from the structure of COD 7701945 (Xing et al., Dalton Transactions, 2019, doi:10.1039/C9DT03755A)."], "notes_on_the_results": {"notes": ["Relaxed EuCdGeSe₄: space group Ama2, 14 atoms in the primitive cell, 29.82 Å³ per atom, 5.19 g/cm³", "Neighbours: Eu has 8 Se (2 at 3.21, 4 at 3.33 and 2 at 3.39 Å). Cd has 4 Se (1 at 2.65, 2 at 2.76 and 1 at 2.79 Å) [CdSe₄, with angles of 88, 96, 102 and 132°]. Ge has 4 Se (1 at 2.40, 2 at 2.43 and 1 at 2.44 Å) [GeSe₄ tetrahedron, angles 105 to 118°]. Se1 has 1 Ge at 2.44 Å, 1 Cd at 2.65 Å (Ge–Se–Cd 104°) and 2 Eu at 3.21 Å. Se2 has 1 Ge at 2.40 Å, 1 Cd at 2.79 Å (Ge–Se–Cd 107°) and 2 Eu at 3.33 Å. Se3 has 1 Ge at 2.43 Å, 1 Cd at 2.76 Å (Ge–Se–Cd 80°) and 2 Eu at 3.33 and 3.39 Å. The shortest Cd–Ge distance is 3.33 Å.", "Formation energy: −0.839 eV per atom, from hcp Eu (space group P6_3/mmc, ferromagnetic in RPBE; RPBE puts this form 24 meV per atom lower than bcc Eu), hcp Cd (space group P6_3/mmc), Ge (space group Fd-3m) and trigonal Se (space group P3_121).", "Magnetism: antiferromagnetic, with no net moment. Spins are opposed in all of the Eu–Eu pairs at 5.55 Å and in none at 6.47 Å. The spins form alternating (100) layers, 5.6 Å apart. The pairs that Se bridges at over 140° are Eu–Se–Eu at 6.47 Å (148°), all parallel. The moments within atomic spheres, whose radii are about 0.4 of each atom's shortest bond and so grow with it, are Eu ±6.86 μB.", "This is the lowest state found from nine collinear starts. On the structure relaxed from parallel spins, rougher runs with fewer k-points give the states these energies in meV per Eu, by the share of Eu–Eu pairs that are opposed: all at 5.55 Å and half at 6.47 Å, −1.7; this order (all at 5.55 Å and none at 6.47 Å), −1.7; all at 5.55 Å and all at 6.47 Å, −1.6; half at 5.55 Å and all at 6.47 Å, −1.6; parallel, 0. With the full k-points, and relaxed only where that promised a gain, this state lies 1.6 meV per Eu below parallel spins. This order promised next to none, so its structure is the one to which the parallel start relaxed. The list leaves out further states, from −1.5 up.", "Band gap (RPBE): 0.18 eV, direct, at the zone-boundary point k = (0, 1, 0). The valence bands are as high at the zone-boundary point k = (0.5, 0, 0), to within 0.01 eV. Here k is in the reciprocal axes of the conventional cell."]}, "run_times": {"this_calculation": ["The learned potential PET-OMat, first guess at the structure, which DFT may not use (14 atoms): 11 s on 4 vCPUs (AMD EPYC).", "RPBE single point, 6 runs (14 atoms, spin-polarised): from 18 s (32 k-points) to 43 s (96 k-points, light settings) on 4 vCPUs (AMD EPYC), summing to 3.2 min.", "RPBE single point, 10 runs (spin-polarised): from 20 s (14 atoms, 96 k-points, light settings) to 61 s (14 atoms, 256 k-points) on 16 vCPUs, summing to 5.3 min.", "RPBE relaxation (14 atoms, 108 k-points, spin-polarised, 7 steps): 56 s on 16 vCPUs (Intel Xeon).", "RPBE single point with band energies, 2 runs (14 atoms, 108 k-points, spin-polarised): 47 s (bands at 25 k-points) and 65 s (bands at 101 k-points) on 16 vCPUs.", "Together these used 2.4 vCPU-hours."]}}